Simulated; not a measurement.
{"formula": "La2Rh4P3", "space_group": "I-4m2", "property": "optical response and colour of a metal", "method": {"name": "r²SCAN", "program": "dft", "known_error": "In our tests on 21 metals, its reflectance near 633 nm missed the measured one by 4 percentage points in the median, but by 19 to 28 in copper, TiN and AuAl₂, and in an earlier test by 38 in VN."}, "notes": ["The spectrum is that of independent particles, without local fields or spin–orbit coupling. The free electrons' damping isn't calculated, but taken as 0.1 eV. The transitions between bands are smeared by 0.1 eV, and their lifetimes, which would smooth peaks and dips, are left out.", "A reflectance is a flat surface's at normal incidence, and the colour is that of its mirror reflection in daylight. They and ε are means over polarisations. The film is free-standing and has that mean ε, and the sunlight is AM1.5G. The sphere is far smaller than the wavelength, and a value for a range is a mean over photon energy. The dip is the lowest clear local minimum from 390 to 750 nm, and its place is only rough.", "r²SCAN misplaces the f levels of La, so the transitions from or to them are unreliable.", "The lowest plasmon is taken as the first energy at which ε₁ rises through zero with an ε₂ under 2, or under 5 if that zero is sharp. The strongest peak of energy loss can lie far higher. Over 8 eV ε₁ often grazes zero, so the plasmon can be many eV wide, and another zero could have counted. Its energy hasn't been tested against measurement."], "structure": {"cell": {"a": 4.108, "c": 19.118}, "sites": [["La", "4e", 0, 0, 0.1282], ["Rh", "4e", 0, 0, 0.3038], ["Rh", "4f", 0, 0.5, 0.5007], ["P", "2c", 0, 0.5, 0.25], ["P", "4e", 0, 0, 0.4262]], "relaxed_in": "r²SCAN", "starting_structure": "a calculated one, made by putting other elements into a structure from the Materials Project or the Crystallography Open Database and relaxing it with the learned potential PET-OMat"}, "values": {"unscreened_plasma_energy_of_free_electrons_eV": 2.14, "least_unscreened_plasma_energy_over_polarisations_eV": 1.17, "polarisation_of_plasmon_and_onset": "across c", "lowest_plasmon_eV": 15.46, "interband_onset_eV": null, "reflectance_percent": {"450 nm": 47, "550 nm": 44, "633 nm": 46, "650 nm": 46}, "permittivity_at_633_nm": {"ε1": 5.5, "ε2": 16}, "dip_in_reflectance": {"wavelength_nm": 570, "reflectance_percent": 43}, "interband_ε2": {"0.5 eV": 28, "0.75 eV": 41, "1 eV": 39, "1.25 eV": 30, "1.5 eV": 19, "2 eV": 16, "3 eV": 13, "5 eV": 9.7}, "colour_CIELAB": {"L*": 73, "a*": 0, "b*": -2, "C*": 2}, "sunlight_absorbed_by_an_opaque_piece_percent": 49, "daylight_through_a_10_nm_film_percent": 28, "width_of_hyperbolic_range_eV": 0.0, "absorption_of_a_small_sphere_in_water_um2_per_um3": {"400 to 700 nm": 15, "700 to 1350 nm": 5.6}, "mean_interband_ε2_from_800_to_2500_nm": 33}, "ground_state": {"method": "r²SCAN", "program": "dft", "energy_above_hull_meV_per_atom": 9, "magnetic_order": "none"}, "notes_on_the_results": {"notes": ["The free electrons' plasma energy is 2.14 eV (2.5 across c and 1.2 along c). The plasmon is given for light polarised across c, where the crystal conducts best. That polarisation's ε₁ first rises through zero at 0.35 eV, but with an ε₂ of 51 that is too damped to count as a plasmon. The lowest zero that is sharp, or has little loss, is the plasmon at 15.46 eV.", "Up to 8 eV, the mean ε₂ of the transitions between bands has a local peak of 39 at 0.8 eV. For light polarised across c, the ε₂ of the transitions between bands is already over 1 at 0.3 eV, the lowest energy that is looked at, so no onset is given. A clear window, in which it stays under 1 just above the plasmon, is looked for only where the plasmon lies under 5 eV.", "At 633 nm, depending on the polarisation, it reflects 43% across c and 51% along c, a contrast of 8 points.", "The absorption of a small sphere of it in water has no strong, clear peak between 0.5 and 5 eV, but rises to 47 μm² per μm³ by 5 eV. The sphere's plasmon needs ε₁ near −3.5 and a small ε₂.", "From 5.00 eV to 7.13 eV, ε₁ is negative for one polarisation and positive for another, and that is the widest of several such stretches. But to count as hyperbolic it has to be larger in size than ε₂ in both, and no such range is 0.05 eV wide. Within that stretch it comes nearest at 5.76 eV, where ε is 1.2 + 7.2i across c and −1.2 + 8.3i along c."]}, "run_times": {"this_property": ["r²SCAN single point with independent-particle optics (9 atoms, 512 k-points, 92 empty bands): 18 min on 4 vCPUs (AMD EPYC)."]}}